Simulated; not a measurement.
{"formula": "Na3YBi2Se6", "space_group": "C2/m", "property": "spin–orbit splittings at the band edges", "method": {"name": "r²SCAN with spin–orbit coupling", "program": "dft", "known_error": "In our tests on 11 semiconductors with no atom heavier than tellurium, r²SCAN's split-off energies were typically 5% under the measured ones (in Carrier and Wei, arXiv:cond-mat/0403409), while its gaps are usually too narrow, and its spin splittings have had only one test against measurement (Sakano et al., arXiv:1205.3005)."}, "notes": ["The bands, and so the gap, were made self-consistent with spin–orbit coupling, with no atom moved.", "The crystal has an inversion, which with time reversal keeps every level twofold, so no band's spins are split.", "Coordinates of k are in the reciprocal axes of the conventional cell.", "The remaining notes are on the crystal's structure and ground state.", "Without spin–orbit coupling, the gap in r²SCAN+rVV10 of a compound of Pb, Bi or Po can be far wider than the real one, as it is in PbTe and Bi₂Te₃.", "With spin–orbit coupling a gap in r²SCAN+rVV10 is usually too narrow, so it needn't be nearer the real one than the gap without."], "structure": {"cell": {"a": 7.217, "b": 12.501, "c": 7.323, "beta": 109.16}, "sites": [["Na", "2a", 0, 0, 0], ["Na", "4g", 0, 0.3284, 0], ["Y", "2d", 0, 0.5, 0.5], ["Bi", "4h", 0, 0.1659, 0.5], ["Se", "4i", 0.2529, 0, 0.7397], ["Se", "8j", 0.2428, 0.3365, 0.7381]], "relaxed_in": "r²SCAN+rVV10", "starting_structure": "a calculated one from the Alexandria database"}, "values": {"r²SCAN_gap_without_the_coupling_eV": 2.15, "r²SCAN_gap_with_the_coupling_eV": 1.52, "valence_top_at": "zone-boundary point k = (0, 1, 0)", "conduction_bottom_at": "zone-boundary point k = (0, 0, 0.5)", "valence_spin_splitting_meV": 0, "valence_spin_splitting_coefficient_α_eV_Å": 0, "conduction_spin_splitting_meV": 0, "conduction_spin_splitting_coefficient_α_eV_Å": 0}, "ground_state": {"method": "r²SCAN+rVV10", "program": "dft", "energy_above_hull_meV_per_atom": 2, "magnetic_order": "none"}, "notes_on_the_results": {"notes": ["Without the coupling, neither edge is a threefold level that lies clear of the other bands, so no split-off energy is given."]}, "run_times": {"this_property": ["r²SCAN single point, 2 runs (12 atoms): 7 s (36 k-points) and 14 s (5×5×5 k-mesh) on 4 vCPUs (AMD EPYC).", "r²SCAN single point with band energies (12 atoms, 36 k-points, bands at 80 k-points): 8 s on 16 vCPUs (AMD EPYC).", "r²SCAN single point with band energies (12 atoms, 36 k-points, bands at 22 k-points): 14 s on 4 vCPUs (AMD EPYC).", "r²SCAN+SOC single point with band energies (12 atoms, 36 k-points, with a search for the band edges over many further k-points): 11 s on 16 vCPUs (AMD EPYC).", "Together these used 7.4 vCPU-minutes."]}}